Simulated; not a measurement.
{"formula": "PaV3O6", "space_group": "R3", "property": "magnetic ground state among collinear orders", "method": {"name": "r²SCAN+U (U = 1 eV on V)", "program": "dft", "known_error": "On oxides and halides with a U in our tests, it told rightly whether a magnet has a net moment or is an antiferromagnet in 158 of 184, missed measured ordered moments by 0.3 μB on average, and gave an order to 10 of 11 that really have none."}, "notes": ["The moments are spins alone, and a site's is that within a sphere whose radius is about 0.4 of its atom's shortest bond.", "A label such as V1 counts that element's sites, in the structure's order.", "The values with spin–orbit coupling rest on a further run, with no atom moved and the spins started along c. All the others leave it out.", "Few compounds of Pa have been made, so a missing competing phase is likelier than usual.", "In our tests on oxides, the gap in r²SCAN with a U missed measured ones by 0.5 eV on average, and was about as often too wide as too narrow."], "caution": "Some of these results are doubtful; see the notes after them.", "structure": {"cell": {"a": 5.328, "c": 14.307}, "sites": [["Pa", "3a", 0, 0, 0], ["V", "3a", 0, 0, 0.2], ["V", "3a", 0, 0, 0.5068], ["V", "3a", 0, 0, 0.7008], ["O", "9b", 0.0502, 0.3654, 0.269], ["O", "9b", 0.0163, 0.6659, 0.772]], "relaxed_in": "r²SCAN+U (U = 1 eV on V)", "starting_structure": "a calculated one from the Alexandria database"}, "values": {"magnetic_order": "ferrimagnetic", "kind_of_order_is_decided_in_this_method": true, "net_moment_μB_per_formula_unit": 2.0, "magnetisation_T": 0.2, "site_moments_μB": {"V1": -2.03, "V2": 1.69, "V3": 1.93}, "with_spin_orbit": {"sizes_of_spin_moments_μB": {"V": {"from": 1.69, "to": 2.03}}, "net_spin_moment_μB_per_formula_unit": 2.0}, "without_it_on_the_same_k_points": {"sizes_of_spin_moments_μB": {"V": {"from": 1.69, "to": 2.03}}, "net_spin_moment_μB_per_formula_unit": 2.0}, "list_of_orders": [{"order": "the ground state's order (spins opposed in none of the V2–V3 pairs at 2.81 Å, all of the V1–V2 pairs at 3.12 Å, none of the V2–V3 pairs at 3.65 Å, all of the V1–V3 pairs at 3.89 Å and all at 3.91 Å)", "energy_meV_per_magnetic_atom": -42}, {"order": "spins opposed in none of the V2–V3 pairs at 2.81 Å, 2/3 of the V1–V2 pairs at 3.12 Å, 2/3 of the V2–V3 pairs at 3.65 Å, 2/3 of the V1–V3 pairs at 3.89 Å and 2/3 at 3.91 Å", "energy_meV_per_magnetic_atom": -23}, {"order": "spins opposed in none of the V2–V3 pairs at 2.81 Å, all of the V1–V2 pairs at 3.12 Å, all of the V2–V3 pairs at 3.65 Å, none of the V1–V3 pairs at 3.89 Å and all at 3.91 Å", "energy_meV_per_magnetic_atom": -21}, {"order": "spins opposed in all of the V2–V3 pairs at 2.81 Å, all of the V1–V2 pairs at 3.12 Å, none of the V2–V3 pairs at 3.65 Å, all of the V1–V3 pairs at 3.89 Å and none at 3.91 Å", "energy_meV_per_magnetic_atom": -14.2}, {"order": "parallel spins", "energy_meV_per_magnetic_atom": 0}]}, "ground_state": {"method": "r²SCAN+U", "program": "dft", "energy_above_hull_meV_per_atom": 39}, "notes_on_the_results": {"notes": ["By their coarse meshes of k-points, the list's energies can be several meV off.", "Spins are parallel out to 2.78 Å, and opposed in all of the V1–V2 pairs at 3.10 Å and in none of the V2–V3 pairs at 3.67 Å.", "This is the lowest state found from 17 collinear starts. The list's distances and energies, per V, are from rougher runs with fewer k-points, on the structure relaxed from parallel spins. With the two compared states relaxed and with the full k-points, this state lies 47 meV per V below parallel spins. The list leaves out further states, from −21 up.", "The electrons with a U may settle in several states, and this is the lowest that a search found in this cell."]}}